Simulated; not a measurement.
{"formula": "ScHfZn2", "space_group": "P4/mmm", "property": "optical response and colour of a metal", "method": {"name": "r²SCAN", "program": "dft", "known_error": "In our tests on 21 metals, its reflectance near 633 nm missed the measured one by 4 percentage points in the median, but by 19 to 28 in copper, TiN and AuAl₂, and in an earlier test by 38 in VN."}, "notes": ["The spectrum is that of independent particles, without local fields or spin–orbit coupling. The free electrons' damping isn't calculated, but taken as 0.1 eV. The transitions between bands are smeared by 0.1 eV, and their lifetimes, which would smooth peaks and dips, are left out.", "A reflectance is a flat surface's at normal incidence, and the colour is that of its mirror reflection in daylight. They and ε are means over polarisations. The film is free-standing and has that mean ε, and the sunlight is AM1.5G. The sphere is far smaller than the wavelength, and a value for a range is a mean over photon energy.", "These are the figures of the magnetic order that is given, and can change much with that order. The plasma energy and colour can be far off if the moments are false.", "The lowest plasmon is taken as the first energy at which ε₁ rises through zero with an ε₂ under 2, or under 5 if that zero is sharp. The strongest peak of energy loss can lie far higher. Over 8 eV ε₁ often grazes zero, so the plasmon can be many eV wide, and another zero could have counted. Its energy hasn't been tested against measurement."], "caution": "The crystal's structure or ground state is in some doubt; see the notes after the results.", "structure": {"cell": {"a": 4.683, "c": 3.286}, "sites": [["Sc", "1a", 0, 0, 0], ["Hf", "1c", 0.5, 0.5, 0], ["Zn", "2e", 0, 0.5, 0.5]], "relaxed_in": "r²SCAN", "starting_structure": "a calculated one from the Alexandria database"}, "values": {"unscreened_plasma_energy_of_free_electrons_eV": 3.45, "least_unscreened_plasma_energy_over_polarisations_eV": 3.36, "polarisation_of_plasmon_and_onset": "none, as they are those of the mean ε", "lowest_plasmon_eV": 14.41, "interband_onset_eV": null, "reflectance_percent": {"450 nm": 50, "550 nm": 53, "633 nm": 52, "650 nm": 52}, "permittivity_at_633_nm": {"ε1": 3.7, "ε2": 21}, "interband_ε2": {"0.5 eV": 8.3, "0.75 eV": 9.2, "1 eV": 18, "1.25 eV": 27, "1.5 eV": 24, "2 eV": 21, "3 eV": 13, "5 eV": 6.9}, "colour_CIELAB": {"L*": 77, "a*": -1, "b*": 2, "C*": 3}, "sunlight_absorbed_by_an_opaque_piece_percent": 48, "daylight_through_a_10_nm_film_percent": 22, "width_of_hyperbolic_range_eV": 0.0, "absorption_of_a_small_sphere_in_water_um2_per_um3": {"400 to 700 nm": 15, "700 to 1350 nm": 4.4}, "mean_interband_ε2_from_800_to_2500_nm": 18}, "ground_state": {"method": "r²SCAN", "program": "dft", "energy_above_hull_meV_per_atom": 29, "magnetic_order": "antiferromagnetic", "kind_of_order_is_decided_in_this_method": false}, "notes_on_the_results": {"notes": ["The free electrons' plasma energy is 3.45 eV (3.5 across c and 3.4 along c). The mean ε₁ first rises through zero at 0.70 eV, but with an ε₂ of 12 that is too damped to count as a plasmon. The lowest zero that is sharp, or has little loss, is the plasmon at 14.41 eV.", "Up to 8 eV, the mean ε₂ of the transitions between bands has local peaks of 27 at 1.3 eV and 9.5 at 6.9 eV. It is already over 1 at 0.3 eV, the lowest energy that is looked at, so no onset is given. A clear window, in which it stays under 1 just above the plasmon, is looked for only where the plasmon lies under 5 eV.", "At 633 nm, depending on the polarisation, it reflects 51% across c and 55% along c, a contrast of 4 points.", "The absorption of a small sphere of it in water has no strong, clear peak between 0.5 and 5 eV, but rises to 67 μm² per μm³ by 5 eV. The sphere's plasmon needs ε₁ near −3.5 and a small ε₂.", "From 5.72 eV to 6.02 eV, ε₁ is negative for one polarisation and positive for another, and that is the widest of several such stretches. But to count as hyperbolic it has to be larger in size than ε₂ in both, and no such range is 0.05 eV wide. Within that stretch it comes nearest at 5.84 eV, where ε is 1.5 + 5.8i across c and −0.26 + 5.9i along c.", "The remaining notes are on the crystal's structure and ground state.", "The magnetic order is undecided, since the lowest states are too close to rank with confidence. DFT often gives a metal weak moments that the real one lacks, so this one's may not be real."]}, "run_times": {"this_property": ["r²SCAN single point with independent-particle optics (8 atoms, 1,372 k-points, 125 bands, k·p interpolation between the k-points, spin-polarised): 86 s on 16 vCPUs (Intel Xeon)."]}}